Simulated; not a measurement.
{"formula": "Ag4Zn", "space_group": "I4/mmm", "property": "optical response and colour of a metal", "method": {"name": "r²SCAN", "program": "dft", "known_error": "In our tests on 21 metals, its reflectance near 633 nm missed the measured one by 4 percentage points in the median, but by 19 to 28 in copper, TiN and AuAl₂, and in an earlier test by 38 in VN."}, "notes": ["The spectrum is that of independent particles, without local fields or spin–orbit coupling. The free electrons' damping isn't calculated, but taken as 0.1 eV. The transitions between bands are smeared by 0.1 eV, and their lifetimes, which would smooth peaks and dips, are left out.", "A reflectance is a flat surface's at normal incidence, and the colour is that of its mirror reflection in daylight. They and ε are means over polarisations. The film is free-standing and has that mean ε, and the sunlight is AM1.5G. The sphere is far smaller than the wavelength, and a value for a range is a mean over photon energy.", "r²SCAN puts the filled d bands of Ag too high, so any transitions from them begin too low, in a true metal by some tenths of an eV.", "The lowest plasmon is taken as the first energy at which ε₁ rises through zero with an ε₂ under 2, or under 5 if that zero is sharp."], "values": {"unscreened_plasma_energy_of_free_electrons_eV": 8.72, "polarisation_of_plasmon_and_onset": "none, as they are those of the mean ε", "lowest_plasmon_eV": null, "interband_onset_eV": null, "reflectance_percent": {"450 nm": 86, "550 nm": 93, "633 nm": 93, "650 nm": 93}, "permittivity_at_633_nm": {"ε1": -21, "ε2": 3.5}, "interband_ε2": {"0.5 eV": 54, "0.75 eV": 15, "1 eV": 12, "1.25 eV": 7.8, "1.5 eV": 7.4, "2 eV": 2.2, "3 eV": 2.3, "5 eV": 3.7}, "plasmonic_quality_−ε1/ε2_at_633_nm": 5.9, "colour_CIELAB": {"L*": 97, "a*": -3, "b*": 7, "C*": 7}, "sunlight_absorbed_by_an_opaque_piece_percent": 11, "daylight_through_a_10_nm_film_percent": 49, "width_of_hyperbolic_range_eV": 0.0, "absorption_of_a_small_sphere_in_water_um2_per_um3": {"400 to 700 nm": 37, "700 to 1350 nm": 0.98}, "mean_interband_ε2_from_800_to_2500_nm": 15}, "structure": {"cell": {"a": 2.887, "c": 19.915}, "sites": [["Ag", "4e", 0, 0, 0.1981], ["Ag", "4e", 0, 0, 0.407], ["Zn", "2a", 0, 0, 0]], "relaxed_in": "r²SCAN", "starting_structure": "a calculated one from the Alexandria database"}, "ground_state": {"method": "r²SCAN", "program": "dft", "energy_above_hull_meV_per_atom": 8, "magnetic_order": "none"}, "notes_on_the_results": {"notes": ["The mean ε₁ first rises through zero at 7.07 eV, but with an ε₂ of 2.2 that is too damped to count as a plasmon. With such a loss a zero counts only if its width is under a fifth of its energy, and this one's width is more than that energy. The mean ε has no plasmon up to 23 eV. By axis, the lowest plasmons are: none under 8 eV (a zero at 6.82 eV is too damped) across c and 7.21 eV along c.", "Up to 8 eV, the mean ε₂ of the transitions between bands has a local peak of 4.8 at 4.0 eV. It is already over 1 at 0.3 eV, the lowest energy that is looked at, so no onset is given. But it falls under 1 higher up. Counting only energies below 5 eV, it stays there longest from 2.55 eV, and that stretch ends at 2.76 eV.", "At 633 nm, depending on the polarisation, it reflects 94% across c and 91% along c, a contrast of 3 points.", "Between 0.5 and 5 eV, a small sphere of it in water absorbs with its most prominent peak at 2.90 eV, where its cross-section for each volume is 154 μm² per μm³ and ε is −4.1 + 1.8i for the polarisation that absorbs most. The sphere's plasmon needs ε₁ near −3.5 and a small ε₂.", "From 6.82 eV to 7.21 eV, ε₁ is negative for one polarisation and positive for another. But to count as hyperbolic it has to be larger in size than ε₂ in both, and no such range is 0.05 eV wide. Within that stretch it comes nearest at 7.12 eV, where ε is 0.08 + 2.2i across c and −0.08 + 2.0i along c."]}, "run_times": {"this_property": ["r²SCAN single point with independent-particle optics (5 atoms, 675 k-points, 72 bands, k·p interpolation between the k-points): 57 s on 4 vCPUs (Intel Xeon)."]}}